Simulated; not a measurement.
{"formula": "Ca3AlO", "space_group": "Pm-3m", "property": "optical response and colour of a metal", "method": {"name": "r²SCAN", "program": "dft", "known_error": "In our tests on 21 metals, its reflectance near 633 nm missed the measured one by 4 percentage points in the median, but by 19 to 28 in copper, TiN and AuAl₂, and in an earlier test by 38 in VN."}, "notes": ["The spectrum is that of independent particles, without local fields or spin–orbit coupling. The free electrons' damping isn't calculated, but taken as 0.1 eV. The transitions between bands are smeared by 0.1 eV, and their lifetimes, which would smooth peaks and dips, are left out.", "A reflectance is a flat surface's at normal incidence, and the colour is that of its mirror reflection in daylight. They and ε are means over polarisations. The film is free-standing and has that mean ε, and the sunlight is AM1.5G. The sphere is far smaller than the wavelength, and a value for a range is a mean over photon energy.", "These are the figures of the magnetic order that is given, and can change much with that order. The plasma energy and colour can be far off if the moments are false.", "The lowest plasmon is taken as the first energy at which ε₁ rises through zero with an ε₂ under 2, or under 5 if that zero is sharp. The strongest peak of energy loss can lie far higher.", "The remaining notes are on the crystal's structure and ground state.", "r²SCAN can give a metal moments that are too large, or that the real one lacks, and can choose the wrong order."], "caution": "The crystal's structure or ground state is in some doubt; see the notes after the results.", "structure": {"cell": {"a": 4.822}, "sites": [["Ca", "3c", 0, 0.5, 0.5], ["Al", "1a", 0, 0, 0], ["O", "1b", 0.5, 0.5, 0.5]], "relaxed_in": "r²SCAN", "starting_structure": "a calculated one, made by putting other elements into a structure from the Materials Project or the Crystallography Open Database and relaxing it with the learned potential PET-OMat"}, "values": {"unscreened_plasma_energy_of_free_electrons_eV": 3.61, "lowest_plasmon_eV": 1.2, "interband_onset_eV": null, "width_of_clear_window_above_plasmon_eV": 0.0, "reflectance_percent": {"450 nm": 43, "550 nm": 30, "633 nm": 26, "650 nm": 26}, "permittivity_at_633_nm": {"ε1": 5.9, "ε2": 5.4}, "interband_ε2": {"0.5 eV": 3.4, "0.75 eV": 1.5, "1 eV": 1.1, "1.25 eV": 1.7, "1.5 eV": 3.4, "2 eV": 5.3, "3 eV": 11, "5 eV": 3.1}, "colour_CIELAB": {"L*": 62, "a*": -1, "b*": -15, "C*": 15}, "sunlight_absorbed_by_an_opaque_piece_percent": 61, "daylight_through_a_10_nm_film_percent": 49, "absorption_of_a_small_sphere_in_water_um2_per_um3": {"400 to 700 nm": 14, "700 to 1350 nm": 16}, "mean_interband_ε2_from_800_to_2500_nm": 1.9}, "ground_state": {"method": "r²SCAN", "program": "dft", "energy_above_hull_meV_per_atom": 13, "magnetic_order": "ferromagnetic", "kind_of_order_is_decided_in_this_method": false}, "notes_on_the_results": {"notes": ["With the transitions between bands, the lowest plasmon lies at 1.20 eV, where the mean ε₁ rises through zero and ε₂, with the free electrons' part, is 2.3. With such a loss a zero counts only if its width is under a fifth of its energy, and this one's width is 0.22 eV, which depends on the assumed damping.", "Up to 8 eV, the mean ε₂ of the transitions between bands has local peaks of 13 at 2.7 eV and 3.8 at 5.7 eV. It is already over 1 at 0.3 eV, the lowest energy that is looked at, so no onset is given. It is over 1 at the plasmon, so no clear window, in which it would stay under 1, opens there.", "Between 0.5 and 5 eV, a small sphere of it in water absorbs with its most prominent peak at 1.06 eV, where its cross-section for each volume is 50 μm² per μm³ and ε is −3.4 + 2.3i. By 5 eV that cross-section has risen further, to 88. The sphere's plasmon needs ε₁ near −3.5 and a small ε₂.", "The remaining notes are on the crystal's structure and ground state.", "The magnetic order is undecided, since a rougher run with opposed spins, which are slight within the atomic spheres, ended near or below parallel spins and wasn't followed up."]}, "run_times": {"this_property": ["r²SCAN single point with independent-particle optics (5 atoms, 864 k-points, 48 empty bands, spin-polarised): 6.1 min on 4 vCPUs (AMD EPYC)."]}}